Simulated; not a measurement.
{"material": "amorphous Nb₀.₈Y₀.₂O₂.₃ on monolayer WSe₂", "family": "amorphous insulators on monolayer channels", "design": {"channel": "WSe2", "host": "Nb", "guest": "Y", "share": 0.2, "nitrogen": 0}, "what": "one periodic stack of amorphous Nb₀.₈Y₀.₂O₂.₃ and monolayer WSe₂, with two interfaces", "formula": "Nb29W12Y7H8O87Se24", "method": "A stack is periodic, with one perfect trigonal prismatic sheet of 12 formula units between the two faces of a film of the insulator. The film was melted and quenched alone by the learned potential PET-MAD, with every mass set to 25 u, and four hydrogens on each face, which extra anions balance (two H₂O in an oxide). Restraints kept it within 21 Å, the anions apart, and each hydrogen on an anion near its face. That potential, with D3's dispersion, laid the sheet on the film and set the stack's height. Then r²SCAN+rVV10 relaxed its atoms for up to about eight steps at Γ, and r²SCAN at one other k-point lined up the sheet and the film's middle by the potentials at their atoms. The insulator's edges are medians over 6 cells of the glass alone, which PET-MAD quenched and r²SCAN relaxed. They are from PBE0 with 1/ε∞ of exact exchange, in one snapshot of PET-MAD's zero-point and 300 K vibrations. The sheet is cut from the 2H crystal, as r²SCAN+rVV10 relaxes that. Its edges are the free sheet's in HSE06, each moved as spin–orbit coupling moves r²SCAN's. The code is our DFT code, but for the crystal, the spin–orbit shifts and the glass's ε∞, which are VASP's.", "check_against_measurements": {"summary": "This method failed its check, against 20 barriers for holes by photoemission on MoS₂ and WS₂ of one or more layers. A change of insulator was 1.31 eV off (root mean square), where 0.5 was allowed and predicting no change gives 1.28. The values were 1.0 eV off, and the worst, one each of TiO₂ and ZnO, 2.5 eV. Three changes of channel on silica were 0.95 eV off, against 0.57. Six conduction edges by internal photoemission were from 0.4 eV too low to 1.4 eV too high. These figures are from before hydrogen was tethered to the anions in the melt. The channel's gap, which the barrier for electrons subtracts, is unchecked, as are the density, the permittivity and the bonds.", "properties": {}}, "caveats": ["The barriers rest on the dipoles of the film's faces, which the potential and the assumed amount of hydrogen set, and the standard errors leave that out. The potential feels no long-range field, and nothing keeps a film unpolarised. So a stack's barriers are for the film's middle, between faces whose own can differ by 2 eV. An insulator that is grown on a sheet may meet it quite differently, and its screening of the sheet's gap isn't included.", "A stack has a gap if r²SCAN gives it over 0.3 eV at its one k-point. The others are averaged in, and the mean is unsound if they are the majority.", "By our own rule, a cell is partly crystallised if its cations' strongest Bragg peak is over half a perfect crystal's. Glassy ones have 0.15 to 0.4 of it, and some lie between.", "The hybrid's gaps of these glasses can miss those of real films by about 2 eV either way. Silica's is 9.9 eV against a measured 8.9 (Afanas'ev and Stesmans, 2000).", "The quick quench leaves defects in some films, such as molecules of water, or silicon with under four anions."], "this_stack": {"electron_barrier_ev": 0.449, "hole_barrier_ev": 3.092, "r2scan_gap_at_one_k_point_ev": 2.037}, "mean_of_all_stacks": {"electron_barrier_ev": -0.048, "hole_barrier_ev": 3.588, "percent_with_a_gap": 100.0}, "partly_crystallised": false, "strongest_bragg_peak_of_the_cations": 0.274, "closest_pair_across_without_hydrogen": {"atoms": "Se–O", "angstrom": 3.18}, "hydrogens_on_no_anion": 0, "oxygens_with_two_or_more_hydrogens": 2, "quench_ps": 14.7, "structure_from_learned_potential": {"lattice_angstrom": [[11.424, 0.0, 0.0], [-5.712, 9.894, 0.0], [0.0, 0.0, 26.667]], "sites_fractional": [["W", 0.1771, 0.6636, 0.0627], ["Se", 0.8433, 0.3298, 0.001], ["Se", 0.8428, 0.3303, 0.1261], ["W", 0.3441, 0.9966, 0.0628], ["Se", 0.0097, 0.6628, 0.0002], ["Se", 0.0108, 0.6639, 0.1246], ["W", 0.1769, 0.1651, 0.0634], ["Se", 0.8426, 0.8305, 0.0006], ["Se", 0.8439, 0.8305, 0.1252], ["W", 0.3433, 0.4978, 0.0636], ["Se", 0.0101, 0.1654, 0.0018], ["Se", 0.0099, 0.1637, 0.1259], ["W", 0.5091, 0.8302, 0.0632], ["Se", 0.1766, 0.4964, 0.0009], ["Se", 0.1768, 0.4983, 0.126], ["W", 0.5105, 0.3302, 0.0638], ["Se", 0.1769, 0.9979, 0.0007], ["Se", 0.1759, 0.9958, 0.1241], ["W", 0.6765, 0.6638, 0.0632], ["Se", 0.3448, 0.3318, 0.0016], ["Se", 0.3432, 0.3308, 0.126], ["W", 0.8431, 0.9974, 0.0633], ["Se", 0.5097, 0.6637, 0.0009], ["Se", 0.5104, 0.6645, 0.1258], ["W", 0.6763, 0.1636, 0.0635], ["Se", 0.3436, 0.8303, 0.0002], ["Se", 0.3426, 0.83, 0.1255], ["W", 0.8436, 0.4964, 0.0633], ["Se", 0.5105, 0.164, 0.001], ["Se", 0.5091, 0.1626, 0.1258], ["W", 0.0092, 0.8293, 0.0625], ["Se", 0.6771, 0.4964, 0.0016], ["Se", 0.6774, 0.498, 0.1258], ["W", 0.0099, 0.3312, 0.0638], ["Se", 0.6765, 0.9973, 0.0009], ["Se", 0.6762, 0.9965, 0.1257], ["O", 0.7906, 0.5292, 0.7695], ["O", 0.2218, 0.0825, 0.5171], ["O", 0.2555, 0.4317, 0.7591], ["O", 0.1855, 0.7814, 0.3002], ["O", 0.7476, 0.0609, 0.4505], ["O", 0.4032, 0.8785, 0.3707], ["O", 0.1029, 0.1489, 0.7823], ["Nb", 0.3374, 0.5445, 0.6868], ["Nb", 0.8206, 0.1154, 0.6204], ["O", 0.1143, 0.3486, 0.8515], ["O", 0.0554, 0.584, 0.465], ["O", 0.5925, 0.687, 0.3059], ["O", 0.3838, 0.1007, 0.7719], ["O", 0.7711, 0.7661, 0.3952], ["Y", 0.6241, 0.9181, 0.5187], ["O", 0.6925, 0.5731, 0.5248], ["Nb", 0.1708, 0.4925, 0.8005], ["Nb", 0.4689, 0.0343, 0.6297], ["O", 0.9821, 0.7891, 0.541], ["O", 0.8467, 0.3598, 0.6911], ["O", 0.308, 0.4316, 0.4791], ["Nb", 0.7044, 0.845, 0.6937], ["O", 0.4512, 0.5273, 0.6266], ["O", 0.0275, 0.0149, 0.6025], ["Y", 0.985, 0.9976, 0.5221], ["O", 0.5488, 0.1505, 0.5601], ["O", 0.5131, 0.6371, 0.7202], ["O", 0.3581, 0.0626, 0.4289], ["O", 0.5182, 0.0193, 0.477], ["Nb", 0.2694, 0.2469, 0.4813], ["Y", 0.5359, 0.0948, 0.8183], ["Nb", 0.4849, 0.7414, 0.7891], ["O", 0.311, 0.3607, 0.686], ["Nb", 0.9619, 0.6948, 0.6048], ["Nb", 0.4195, 0.6219, 0.4529], ["Nb", 0.2723, 0.7131, 0.34], ["O", 0.9799, 0.073, 0.8915], ["O", 0.0448, 0.9089, 0.4572], ["O", 0.1652, 0.9945, 0.2452], ["Nb", 0.7389, 0.6835, 0.4634], ["O", 0.3535, 0.9688, 0.8759], ["Nb", 0.9857, 0.4274, 0.6279], ["Nb", 0.0848, 0.7603, 0.4866], ["O", 0.998, 0.2529, 0.6387], ["O", 0.818, 0.2733, 0.5975], ["O", 0.0566, 0.5638, 0.7783], ["Y", 0.1008, 0.4167, 0.4963], ["O", 0.0217, 0.5999, 0.657], ["O", 0.7237, 0.2567, 0.7898], ["O", 0.6051, 0.8857, 0.737], ["O", 0.151, 0.978, 0.3386], ["O", 0.5883, 0.4547, 0.7005], ["O", 0.3625, 0.6707, 0.293], ["O", 0.9798, 0.7466, 0.2301], ["O", 0.0998, 0.2189, 0.5095], ["O", 0.8296, 0.4108, 0.3954], ["Nb", 0.2022, 0.0325, 0.7699], ["O", 0.2978, 0.2214, 0.6099], ["O", 0.4438, 0.8753, 0.5714], ["O", 0.8898, 0.511, 0.5823], ["O", 0.1724, 0.0831, 0.699], ["O", 0.4889, 0.1955, 0.659], ["O", 0.7774, 0.751, 0.7264], ["O", 0.1422, 0.7159, 0.5653], ["Nb", 0.612, 0.6237, 0.5855], ["O", 0.1391, 0.4642, 0.6819], ["Nb", 0.1298, 0.19, 0.8511], ["O", 0.1313, 0.8547, 0.7602], ["Nb", 0.8188, 0.2481, 0.4333], ["O", 0.5357, 0.6847, 0.5379], ["Nb", 0.7316, 0.8218, 0.3364], ["O", 0.3286, 0.6131, 0.3968], ["Nb", 0.4012, 0.0748, 0.5119], ["O", 0.6702, 0.9406, 0.357], ["O", 0.8189, 0.0378, 0.5602], ["O", 0.5361, 0.8114, 0.4482], ["O", 0.8784, 0.6449, 0.449], ["Nb", 0.4932, 0.3731, 0.8628], ["O", 0.6459, 0.7845, 0.6278], ["O", 0.8953, 0.8777, 0.2985], ["O", 0.1359, 0.7895, 0.4098], ["O", 0.2028, 0.172, 0.4198], ["O", 0.3208, 0.6755, 0.7416], ["O", 0.6, 0.5446, 0.8935], ["Nb", 0.6568, 0.5684, 0.7544], ["O", 0.3077, 0.2919, 0.8799], ["Nb", 0.0288, 0.8195, 0.2972], ["O", 0.932, 0.6727, 0.3395], ["O", 0.5483, 0.252, 0.873], ["O", 0.1792, 0.0415, 0.8422], ["O", 0.6495, 0.1596, 0.3877], ["O", 0.7792, 0.8422, 0.4956], ["O", 0.5193, 0.8941, 0.8238], ["Nb", 0.5682, 0.9833, 0.4063], ["Nb", 0.9702, 0.5813, 0.3953], ["Nb", 0.1866, 0.9871, 0.4074], ["O", 0.9967, 0.3079, 0.4264], ["O", 0.6031, 0.6788, 0.8089], ["O", 0.824, 0.3226, 0.4945], ["Nb", 0.4504, 0.3433, 0.648], ["O", 0.1172, 0.4778, 0.5773], ["O", 0.7973, 0.6819, 0.6167], ["O", 0.2613, 0.8806, 0.4973], ["O", 0.637, 0.0356, 0.641], ["Y", 0.0891, 0.2492, 0.7115], ["O", 0.4553, 0.2633, 0.496], ["O", 0.2964, 0.6352, 0.5056], ["O", 0.5786, 0.427, 0.5963], ["O", 0.5573, 0.5777, 0.4396], ["Nb", 0.1782, 0.034, 0.6297], ["Nb", 0.869, 0.3933, 0.7574], ["Nb", 0.2931, 0.6992, 0.5707], ["O", 0.0921, 0.8396, 0.6484], ["O", 0.5124, 0.4137, 0.797], ["O", 0.3257, 0.6246, 0.8349], ["O", 0.0971, 0.5607, 0.3579], ["Y", 0.6958, 0.3683, 0.5446], ["O", 0.8508, 0.0228, 0.6812], ["O", 0.3607, 0.9185, 0.6772], ["O", 0.31, 0.0053, 0.5885], ["Y", 0.1788, 0.7343, 0.7085], ["O", 0.3265, 0.6677, 0.6378], ["O", 0.9856, 0.3193, 0.7669], ["H", 0.2497, 0.0506, 0.2621], ["H", 0.4497, 0.6676, 0.2966], ["H", 0.9064, 0.655, 0.2274], ["H", 0.1825, 0.9767, 0.2113], ["H", 0.2784, 0.9869, 0.8697], ["H", 0.9597, 0.981, 0.8959], ["H", 0.3187, 0.8732, 0.8718], ["H", 0.6109, 0.6177, 0.8707]]}, "structure_after_r2scan": {"lattice_angstrom": [[11.424, 0.0, 0.0], [-5.712, 9.894, 0.0], [0.0, 0.0, 26.667]], "sites_fractional": [["W", 0.2389, 0.6839, 0.0588], ["Se", 0.9054, 0.3503, 0.9966], ["Se", 0.9053, 0.3505, 0.122], ["W", 0.4062, 0.0168, 0.0588], ["Se", 0.0717, 0.683, 0.9961], ["Se", 0.0729, 0.6842, 0.1215], ["W", 0.2391, 0.1847, 0.0594], ["Se", 0.9044, 0.8501, 0.9961], ["Se", 0.9053, 0.8511, 0.1213], ["W", 0.4056, 0.5177, 0.0594], ["Se", 0.0739, 0.186, 0.9969], ["Se", 0.0718, 0.184, 0.122], ["W", 0.572, 0.8506, 0.0593], ["Se", 0.2389, 0.5169, 0.9963], ["Se", 0.2389, 0.518, 0.1219], ["W", 0.5727, 0.3502, 0.0596], ["Se", 0.2388, 0.0177, 0.9966], ["Se", 0.239, 0.0165, 0.1206], ["W", 0.7382, 0.6837, 0.0591], ["Se", 0.4067, 0.3509, 0.9973], ["Se", 0.4057, 0.3509, 0.1221], ["W", 0.9057, 0.0178, 0.0588], ["Se", 0.5715, 0.6844, 0.9967], ["Se", 0.5722, 0.6841, 0.122], ["W", 0.7388, 0.1837, 0.0593], ["Se", 0.406, 0.8504, 0.9961], ["Se", 0.4051, 0.8501, 0.1217], ["W", 0.9059, 0.5172, 0.0593], ["Se", 0.5726, 0.1839, 0.9966], ["Se", 0.5719, 0.1829, 0.122], ["W", 0.071, 0.8494, 0.0586], ["Se", 0.7391, 0.5166, 0.9969], ["Se", 0.7394, 0.5178, 0.1221], ["W", 0.0724, 0.3511, 0.0594], ["Se", 0.7384, 0.0173, 0.9964], ["Se", 0.7392, 0.0171, 0.1218], ["O", 0.7703, 0.5203, 0.7699], ["O", 0.2043, 0.0761, 0.5185], ["O", 0.2412, 0.4257, 0.7579], ["O", 0.169, 0.7776, 0.3026], ["O", 0.7323, 0.0559, 0.4523], ["O", 0.3853, 0.8727, 0.3734], ["O", 0.0901, 0.1455, 0.7832], ["Nb", 0.3195, 0.5385, 0.6873], ["Nb", 0.8055, 0.1109, 0.6217], ["O", 0.1002, 0.3417, 0.8499], ["O", 0.0381, 0.5792, 0.4664], ["O", 0.5744, 0.6767, 0.3118], ["O", 0.369, 0.0994, 0.7748], ["O", 0.7593, 0.7674, 0.3983], ["Y", 0.6096, 0.9143, 0.5203], ["O", 0.6763, 0.5663, 0.5259], ["Nb", 0.1548, 0.4858, 0.7995], ["Nb", 0.4524, 0.0269, 0.6309], ["O", 0.9635, 0.7826, 0.5413], ["O", 0.8302, 0.3528, 0.6924], ["O", 0.2918, 0.4259, 0.4781], ["Nb", 0.6874, 0.839, 0.6943], ["O", 0.4335, 0.5213, 0.6269], ["O", 0.0132, 0.0102, 0.604], ["Y", 0.9701, 0.9942, 0.5233], ["O", 0.5332, 0.1443, 0.5619], ["O", 0.4928, 0.6289, 0.7212], ["O", 0.3439, 0.0599, 0.4303], ["O", 0.5033, 0.0154, 0.4792], ["Nb", 0.2541, 0.2415, 0.4831], ["Y", 0.5199, 0.0884, 0.8209], ["Nb", 0.4666, 0.7328, 0.7905], ["O", 0.2877, 0.353, 0.6835], ["Nb", 0.9463, 0.6906, 0.6058], ["Nb", 0.4039, 0.617, 0.4539], ["Nb", 0.2547, 0.7091, 0.3416], ["O", 0.9498, 0.0667, 0.8898], ["O", 0.0287, 0.9029, 0.4581], ["O", 0.1394, 0.9944, 0.2442], ["Nb", 0.7246, 0.6802, 0.4653], ["O", 0.3319, 0.9565, 0.8757], ["Nb", 0.9684, 0.4229, 0.6291], ["Nb", 0.068, 0.7538, 0.4876], ["O", 0.982, 0.2497, 0.6397], ["O", 0.8002, 0.2683, 0.599], ["O", 0.0384, 0.557, 0.7792], ["Y", 0.0841, 0.4116, 0.4966], ["O", 0.0024, 0.5948, 0.6584], ["O", 0.7087, 0.2498, 0.7916], ["O", 0.5868, 0.8773, 0.7374], ["O", 0.133, 0.973, 0.3401], ["O", 0.5621, 0.4432, 0.7028], ["O", 0.3442, 0.6663, 0.2941], ["O", 0.9821, 0.7597, 0.2278], ["O", 0.0874, 0.2171, 0.5124], ["O", 0.814, 0.4062, 0.3972], ["Nb", 0.1869, 0.0292, 0.7721], ["O", 0.2835, 0.215, 0.6087], ["O", 0.4262, 0.8684, 0.5723], ["O", 0.8734, 0.5062, 0.5835], ["O", 0.1596, 0.0787, 0.7], ["O", 0.4669, 0.1864, 0.6595], ["O", 0.7566, 0.7411, 0.7264], ["O", 0.1232, 0.7102, 0.5659], ["Nb", 0.5959, 0.6179, 0.5862], ["O", 0.1201, 0.461, 0.6834], ["Nb", 0.1091, 0.1798, 0.8533], ["O", 0.1163, 0.8515, 0.761], ["Nb", 0.8037, 0.2431, 0.4346], ["O", 0.5189, 0.6779, 0.5383], ["Nb", 0.7143, 0.8159, 0.3389], ["O", 0.312, 0.6088, 0.3984], ["Nb", 0.3851, 0.0684, 0.5134], ["O", 0.654, 0.9364, 0.3584], ["O", 0.8053, 0.0362, 0.561], ["O", 0.519, 0.8072, 0.4497], ["O", 0.8625, 0.6399, 0.4494], ["Nb", 0.4725, 0.3625, 0.8663], ["O", 0.6281, 0.7781, 0.6283], ["O", 0.875, 0.8682, 0.2996], ["O", 0.1193, 0.7836, 0.4104], ["O", 0.184, 0.1645, 0.4223], ["O", 0.3011, 0.6672, 0.7433], ["O", 0.5852, 0.5317, 0.8977], ["Nb", 0.6362, 0.5599, 0.7564], ["O", 0.2861, 0.2799, 0.8828], ["Nb", 0.0142, 0.8195, 0.2972], ["O", 0.9158, 0.667, 0.3381], ["O", 0.5284, 0.2419, 0.8751], ["O", 0.1577, 0.0331, 0.844], ["O", 0.6347, 0.1552, 0.3896], ["O", 0.7633, 0.837, 0.4987], ["O", 0.5007, 0.885, 0.8248], ["Nb", 0.5523, 0.9778, 0.4074], ["Nb", 0.9511, 0.5783, 0.3948], ["Nb", 0.1718, 0.9822, 0.4087], ["O", 0.9808, 0.3008, 0.4269], ["O", 0.5877, 0.6733, 0.8091], ["O", 0.8129, 0.3182, 0.4963], ["Nb", 0.4323, 0.3374, 0.6485], ["O", 0.0996, 0.4731, 0.5783], ["O", 0.7812, 0.6781, 0.6172], ["O", 0.2452, 0.875, 0.4977], ["O", 0.6214, 0.0293, 0.642], ["Y", 0.0711, 0.2418, 0.7127], ["O", 0.4387, 0.257, 0.498], ["O", 0.2801, 0.629, 0.507], ["O", 0.5653, 0.4235, 0.5984], ["O", 0.544, 0.5754, 0.4411], ["Nb", 0.1641, 0.0295, 0.6312], ["Nb", 0.8518, 0.3874, 0.7588], ["Nb", 0.2745, 0.6935, 0.5716], ["O", 0.0766, 0.8343, 0.6493], ["O", 0.4946, 0.4094, 0.8008], ["O", 0.3094, 0.6126, 0.8356], ["O", 0.0797, 0.5559, 0.3596], ["Y", 0.6801, 0.3613, 0.5462], ["O", 0.835, 0.017, 0.6819], ["O", 0.3429, 0.9101, 0.6778], ["O", 0.2937, 0.9972, 0.5893], ["Y", 0.1602, 0.7278, 0.7104], ["O", 0.3078, 0.6613, 0.6385], ["O", 0.9709, 0.3149, 0.7672], ["H", 0.2252, 0.0707, 0.2537], ["H", 0.4283, 0.6606, 0.2994], ["H", 0.9105, 0.668, 0.2223], ["H", 0.145, 0.9659, 0.2105], ["H", 0.2561, 0.9743, 0.8712], ["H", 0.9307, 0.9807, 0.9033], ["H", 0.2964, 0.8601, 0.8743], ["H", 0.597, 0.6076, 0.8769]]}, "definitions": "The barrier for holes is the channel's valence edge less the insulator's, and that for electrons is the insulator's conduction edge less the channel's. By our own rule, the glass's valence edge passes over one filled level for every 20 anions, which in oxides usually puts it 0.2 to 0.7 eV under the highest, and with nitrogen can put it further. Its conduction edge passes over up to as many empty levels that are spread over fewer than ten atoms.", "run_times": ["r²SCAN and HSE06 on the channel in our DFT code, 2 runs (3 to 12 atoms): 24 to 45 s each on 16 vCPUs (AMD EPYC, Intel Xeon).", "melt, quench and vibrations of the glass with PET-MAD, 6 runs (99 atoms): 2,454 to 2,585 s each on 4 vCPUs (AMD EPYC).", "r²SCAN relaxation of the glass in our DFT code, 6 runs (99 atoms): 217 to 1,347 s each on 16 vCPUs (AMD EPYC, Intel Xeon).", "levels of the glass in our DFT code, once with HSE06 and twice with dielectric-dependent PBE0, 6 runs (99 atoms): 314 to 1,065 s each on 16 vCPUs (AMD EPYC, Intel Xeon).", "melt and quench of the film with PET-MAD, 16 runs (131 atoms): 2,088 to 4,476 s each on 4 vCPUs (AMD EPYC).", "relaxation of the sheet on the film with PET-MAD and D3, 16 runs (167 atoms): 264 to 765 s each on 4 vCPUs (AMD EPYC, Intel Xeon).", "r²SCAN+rVV10 relaxation of the stack in our DFT code, 16 runs (167 atoms): 78 to 166 s each on 16 vCPUs (AMD EPYC)."]}